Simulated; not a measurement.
{"formula": "ZnC4N6", "space_group": "Pnma", "property": "spin–orbit splittings at the band edges", "method": {"name": "r²SCAN with spin–orbit coupling", "program": "dft", "known_error": "In our tests on 11 semiconductors with no atom heavier than tellurium, r²SCAN's split-off energies were typically 5% under the measured ones (in Carrier and Wei, arXiv:cond-mat/0403409), while its gaps are usually too narrow, and its spin splittings have had only one test against measurement (Sakano et al., arXiv:1205.3005)."}, "notes": ["The bands, and so the gap, were made self-consistent with spin–orbit coupling, with no atom moved.", "The crystal has an inversion, which with time reversal keeps every level twofold, so no band's spins are split.", "Coordinates of k are in the reciprocal axes of the conventional cell.", "The remaining notes are on the crystal's structure and ground state.", "The gap in r²SCAN+rVV10 is typically 20 to 30% too narrow, by our tests."], "structure": {"cell": {"a": 7.659, "b": 7.6, "c": 11.332}, "sites": [["Zn", "4c", 0.2163, 0.25, 0.1558], ["C", "4c", 0.0643, 0.25, 0.478], ["C", "4c", 0.3627, 0.25, 0.4724], ["C", "8d", 0.2258, 0.1007, 0.7755], ["N", "4c", 0.0042, 0.25, 0.0649], ["N", "4c", 0.1612, 0.25, 0.8039], ["N", "4c", 0.2155, 0.25, 0.5259], ["N", "4c", 0.4188, 0.25, 0.0525], ["N", "8d", 0.2261, 0.0425, 0.2569]], "relaxed_in": "r²SCAN+rVV10", "starting_structure": "a measured one from the Crystallography Open Database"}, "values": {"r²SCAN_gap_without_the_coupling_eV": 5.15, "r²SCAN_gap_with_the_coupling_eV": 5.15, "valence_top_at": "zone-boundary point k = (0, 0.5, 0.5)", "conduction_bottom_at": "near k = (0.47, 0, 0)", "valence_spin_splitting_meV": 0, "valence_spin_splitting_coefficient_α_eV_Å": 0, "conduction_spin_splitting_meV": 0, "conduction_spin_splitting_coefficient_α_eV_Å": 0}, "ground_state": {"method": "r²SCAN+rVV10", "program": "dft", "energy_above_hull_meV_per_atom": 293, "magnetic_order": "none"}, "notes_on_the_results": {"notes": ["Without the coupling, neither edge is a threefold level that lies clear of the other bands, so no split-off energy is given."]}, "run_times": {"this_property": ["r²SCAN single point (44 atoms, 18 k-points): 30 s on 4 vCPUs (Intel Xeon).", "r²SCAN single point (44 atoms, 72 k-points): 10 s on 16 vCPUs (Intel Xeon).", "r²SCAN single point with band energies, 3 runs (44 atoms, 18 k-points): from 20 s (bands at 6 k-points) to 31 s (bands at 56 k-points) on 16 vCPUs, summing to 78 s.", "r²SCAN+SOC single point with band energies (44 atoms, 18 k-points, with a search for the band edges): 46 min on 16 vCPUs (AMD EPYC).", "Together these used 13 vCPU-hours."]}}